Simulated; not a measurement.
{"formula": "Pd5Cu5B2", "space_group": "F-43m", "property": "phonon spectrum", "method": {"name": "harmonic phonons by finite displacements in r²SCAN", "program": "The DFT code for the forces and phonopy 4.13 for the interpolation, with our own scripts for the force constants and sums", "known_error": "In our tests on crystals that r²SCAN makes metals without moments, the entropy at 298 K was typically 2% from the measured one and at worst 13% too low (13 crystals), the highest optical frequency at Γ, without any longitudinal shift, typically 4% and at worst 14% (14), and the zone's boundary wasn't tested."}, "notes": ["The force constants are from frozen waves at 3 distinct wavevectors, on a superlattice that is at least 14 Å across.", "The electrons are smeared by 0.15 eV, which weakens any anomaly that comes from the Fermi surface.", "The sums over the modes are given whether or not the crystal survives to each temperature, and leave out anharmonicity, thermal expansion and the electrons' part.", "The k-points can move a metal's low modes far: in our tests a denser mesh raised one by half in one metal, and made a large imaginary one real in another.", "An instability that the Fermi surface causes between the calculated wavevectors could be missed, as could a weak one to a uniform strain.", "The Debye temperature is that of a Debye spectrum with the same mean frequency, and can lie far from the usual one, which rests on the sound waves.", "The dispersion's lines are in the reciprocal axes of the conventional cell, and run from Γ up to the wave that doubles the primitive cell. A point with * is interpolated, which is least sure for the lowest branches, and can make a real mode imaginary."], "values": {"has_imaginary_modes": false, "highest_frequency_cm-1": 568, "optical_frequencies_at_gamma_cm-1": [66, 66, 66, 79, 79, 85, 85, 85, 94, 94, 94, 112, 112, 114, 114, 114, 118, 118, 118, 123, 123, 123, 136, 136, 136, 144, 144, 144, 147, 147, 147, 149, 149, 149, 159, 163, 163, 163, 166, 168, 168, 203, 203, 203, 206, 206, 206, 215, 219, 219, 226, 226, 226, 233, 233, 233, 257, 340, 340, 340, 378, 378, 378, 445, 445, 511, 511, 511, 568], "frequencies_at_zone_boundary_cm-1": {"L": [54, 54, 61, 61, 71, 86, 86, 88, 92, 92, 97, 98, 98, 102, 102, 106, 108, 108, 112, 121, 121, 125, 126, 126, 128, 128, 136, 136, 140, 146, 146, 146, 149, 151, 151, 154, 156, 156, 164, 170, 170, 172, 174, 174, 181, 183, 183, 204, 206, 206, 206, 216, 219, 219, 226, 226, 237, 241, 241, 269, 342, 360, 360, 385, 385, 429, 442, 442, 494, 494, 498, 560], "X": [62, 62, 72, 72, 75, 85, 85, 86, 91, 91, 94, 95, 97, 100, 100, 103, 103, 112, 114, 115, 115, 126, 126, 129, 132, 132, 134, 139, 139, 143, 145, 147, 153, 155, 155, 161, 162, 162, 166, 170, 172, 172, 172, 174, 177, 182, 182, 183, 196, 199, 206, 206, 222, 226, 226, 228, 235, 245, 245, 271, 352, 352, 359, 404, 410, 410, 428, 462, 474, 474, 520, 550]}, "dispersion_cm-1": {"(ζ, 0, 0)": {"ζ = 0": [0, 0, 0, 66, 66, 66, 79, 79, 85, 85, 85, 95, 95, 95, 112, 112, 114, 114, 114, 118, 118, 118, 123, 123, 123, 136, 136, 136, 144, 144, 144, 147, 147, 147, 149, 149, 149, 159, 163, 163, 163, 166, 168, 168, 203, 203, 203, 206, 206, 206, 215, 219, 219, 226, 226, 226, 233, 233, 233, 257, 340, 340, 340, 378, 378, 378, 445, 445, 511, 511, 511, 568], "ζ = 1/2*": [39, 39, 69, 69, 70, 72, 86, 86, 86, 87, 95, 96, 96, 99, 104, 104, 108, 108, 116, 117, 117, 119, 124, 124, 131, 131, 133, 138, 138, 141, 143, 147, 151, 151, 151, 159, 160, 160, 161, 165, 166, 166, 170, 174, 194, 196, 196, 198, 203, 205, 205, 210, 224, 224, 224, 225, 233, 241, 241, 266, 347, 347, 349, 390, 390, 394, 437, 451, 496, 496, 514, 562], "ζ = 1": [62, 62, 72, 72, 75, 85, 85, 86, 91, 91, 94, 95, 97, 100, 100, 103, 103, 112, 114, 115, 115, 126, 126, 129, 132, 132, 134, 139, 139, 143, 145, 147, 153, 155, 155, 161, 162, 162, 166, 170, 172, 172, 172, 174, 177, 182, 182, 183, 196, 199, 206, 206, 222, 226, 226, 228, 235, 245, 245, 271, 352, 352, 359, 404, 410, 410, 428, 462, 474, 474, 520, 550]}, "(ζ, ζ, 0)": {"ζ = 0": [0, 0, 0, 66, 66, 66, 79, 79, 85, 85, 85, 95, 95, 95, 112, 112, 114, 114, 114, 118, 118, 118, 123, 123, 123, 136, 136, 136, 144, 144, 144, 147, 147, 147, 149, 149, 149, 159, 163, 163, 163, 166, 168, 168, 203, 203, 203, 206, 206, 206, 215, 219, 219, 226, 226, 226, 233, 233, 233, 257, 340, 340, 340, 378, 378, 378, 445, 445, 511, 511, 511, 568], "ζ = 1/2*": [49, 55, 68, 70, 73, 81, 84, 87, 89, 90, 97, 98, 99, 100, 100, 104, 107, 108, 113, 114, 123, 125, 125, 127, 129, 132, 136, 137, 142, 143, 143, 144, 149, 152, 153, 154, 158, 161, 163, 163, 166, 171, 175, 177, 184, 190, 192, 195, 197, 204, 206, 216, 219, 219, 227, 229, 234, 240, 245, 268, 346, 357, 363, 381, 394, 408, 446, 448, 487, 493, 509, 558], "ζ = 1": [62, 62, 72, 72, 75, 85, 85, 86, 91, 91, 94, 95, 97, 100, 100, 103, 103, 112, 114, 115, 115, 126, 126, 129, 132, 132, 134, 139, 139, 143, 145, 147, 153, 155, 155, 161, 162, 162, 166, 170, 172, 172, 172, 174, 177, 182, 182, 183, 196, 199, 206, 206, 222, 226, 226, 228, 235, 245, 245, 271, 352, 352, 359, 404, 410, 410, 428, 462, 474, 474, 520, 550]}, "(ζ, ζ, ζ)": {"ζ = 0": [0, 0, 0, 66, 66, 66, 79, 79, 85, 85, 85, 95, 95, 95, 112, 112, 114, 114, 114, 118, 118, 118, 123, 123, 123, 136, 136, 136, 144, 144, 144, 147, 147, 147, 149, 149, 149, 159, 163, 163, 163, 166, 168, 168, 203, 203, 203, 206, 206, 206, 215, 219, 219, 226, 226, 226, 233, 233, 233, 257, 340, 340, 340, 378, 378, 378, 445, 445, 511, 511, 511, 568], "ζ = 1/4*": [32, 32, 66, 68, 68, 69, 81, 81, 88, 88, 93, 96, 97, 97, 104, 104, 113, 115, 115, 115, 118, 118, 125, 125, 130, 131, 131, 136, 141, 141, 145, 145, 148, 150, 150, 157, 157, 160, 163, 164, 164, 170, 170, 170, 195, 195, 196, 205, 205, 206, 208, 219, 219, 219, 226, 226, 235, 238, 238, 264, 341, 350, 350, 381, 381, 401, 444, 444, 503, 503, 507, 564], "ζ = 1/2": [54, 54, 61, 61, 71, 86, 86, 88, 92, 92, 97, 98, 98, 102, 102, 106, 108, 108, 112, 121, 121, 125, 126, 126, 128, 128, 136, 136, 140, 146, 146, 146, 149, 151, 151, 154, 156, 156, 164, 170, 170, 172, 174, 174, 181, 183, 183, 204, 206, 206, 206, 216, 219, 219, 226, 226, 237, 241, 241, 269, 342, 360, 360, 385, 385, 429, 442, 442, 494, 494, 498, 560]}}, "density_of_states": {"bin_width_cm-1": 40, "percent_of_modes": [0, 7, 21, 23, 16, 12, 4, 0, 3, 4, 2, 3, 4, 1, 0]}, "mean_frequency_cm-1": 194, "mean_frequency_by_element_cm-1": {"Pd": 143, "Cu": 157, "B": 416}, "debye_temperature_of_the_mean_frequency_K": 372, "widest_gap_cm-1": 69, "branch_groups": [{"branches": 59, "range_cm-1": [0, 246], "kinetic_energy_percent": {"Pd": 50, "Cu": 49}}, {"branches": 1, "range_cm-1": [257, 271], "kinetic_energy_percent": {"Cu": 99}}, {"branches": 3, "range_cm-1": [340, 367], "kinetic_energy_percent": {"B": 87, "Pd": 13}}, {"branches": 5, "range_cm-1": [378, 462], "kinetic_energy_percent": {"B": 95}}, {"branches": 3, "range_cm-1": [474, 520], "kinetic_energy_percent": {"B": 97}}, {"branches": 1, "range_cm-1": [550, 568], "kinetic_energy_percent": {"B": 98}}], "zero_point_energy_meV_per_atom": 36.1, "vibrational_free_energy_meV_per_atom": {"50 K": 36, "100 K": 32, "200 K": 14, "298 K": -14, "600 K": -142, "1000 K": -371}, "vibrational_entropy_J_per_K_mol_atoms": {"50 K": 3.0, "100 K": 10.6, "200 K": 23.1, "298 K": 31.8, "600 K": 48.4, "1000 K": 60.9}, "isochoric_heat_capacity_J_per_K_mol_atoms": {"50 K": 6.8, "100 K": 14.8, "200 K": 20.8, "298 K": 22.8, "600 K": 24.3, "1000 K": 24.7}, "isochoric_specific_heat_at_298_K_J_per_g_K": 0.314, "mean_on_site_force_constant_N_per_m": {"Pd": 152, "Cu": 104, "B": 116}, "rms_displacement_along_one_axis_at_298_K_Å": {"Pd": 0.077, "Cu": 0.089, "B": 0.092}, "rms_displacement_along_one_axis_at_0_K_Å": {"Pd": 0.036, "Cu": 0.044, "B": 0.065}}, "structure": {"cell": {"a": 10.517}, "sites": [["Pd", "16e", 0.1549, 0.1549, 0.1549], ["Pd", "24f", 0.3055, 0, 0], ["Cu", "16e", 0.9167, 0.9167, 0.9167], ["Cu", "24g", 0.5763, 0.25, 0.25], ["B", "16e", 0.362, 0.362, 0.362]], "relaxed_in": "r²SCAN", "starting_structure": "a measured one from the Crystallography Open Database"}, "ground_state": {"method": "r²SCAN", "program": "dft", "energy_above_hull_meV_per_atom": 27, "magnetic_order": "none"}, "notes_on_the_results": {"notes": ["The zone's boundary is listed only where a wave doubles the cell. The softest mode there has 53% of its kinetic energy on Cu and 46% on Pd, and moves the atoms mostly across the wavevector. Cu moves furthest."]}, "run_times": {"this_property": ["r²SCAN single point, 39 runs: from 18 s (24 atoms, 8×8×8 k-mesh) to 16 min (48 atoms, 256 k-points) on 16 vCPUs, summing to 3.7 h.", "phonopy, phonon spectrum and thermal properties from given force constants (24 atoms): 3 s on 4 vCPUs (AMD EPYC).", "phonopy, phonon density of states from given force constants (24 atoms): 2 s on 4 vCPUs (AMD EPYC).", "phonopy, phonon dispersion from given force constants (24 atoms): 2 s on 4 vCPUs (AMD EPYC).", "Together these used 59 vCPU-hours."]}}